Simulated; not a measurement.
{"formula": "Lu2Ti2O7", "space_group": "Fd-3m", "property": "Seebeck coefficient against doping and temperature", "of": {"carriers": "holes"}, "method": {"name": "Boltzmann equation at a constant relaxation time, on HSE06's bands with spin–orbit coupling, as our own script fitted them to its levels and r²SCAN's", "program": "The DFT code and BoltzTraP2 26.3.1"}, "notes": ["BoltzTraP2 interpolated the bands from 72 k-points that symmetry leaves distinct, and misses further points near the edges by about 2 meV.", "Each mass is that of one parabolic band with as many holes and the same conductivity or Seebeck coefficient.", "While one sign of carrier conducts, the coefficient depends on how the relaxation time changes with energy, and not on its length. The second set of values has scattering in proportion to the density of states, which in doped crystals missed measurements by more, nearly always falling short, and sometimes had the wrong sign.", "Doping only moves the Fermi level in the static crystal's bands, which is crude at 10²¹ per cm³. Phonon drag and polarons are left out, and whether the crystal can be so doped or so heated isn't calculated.", "The remaining notes are on the crystal's structure and ground state.", "A real form can lie above another if it is made at high pressure or temperature. DFT can also misrank two forms, as r²SCAN puts rutile above anatase, and hcp Co above bcc.", "In a wide-gap oxide of Ti, V, Nb, Ta, Mo or W, the gap in r²SCAN is typically 0 to 15% below the measured edge of absorption, by our tests."], "caution": "Some of these results are doubtful; see the notes after them.", "values": {"net_doping_per_cm3": [1e+18, 1e+19, 1e+20, 1e+21], "seebeck_coefficient_microvolt_per_K": {"300 K": [692, 494, 298, 127], "600 K": [775, 577, 379, 187], "900 K": [809, 610, 412, 214]}, "seebeck_coefficient_with_scattering_by_density_of_states_microvolt_per_K": {"300 K": [627, 429, 236, 75], "600 K": [721, 522, 326, 141], "900 K": [779, 581, 384, 194]}, "conductivity_over_relaxation_time_1e18_per_ohm_m_s": {"300 K": [0.023, 0.23, 2.3, 21], "600 K": [0.019, 0.19, 1.9, 17], "900 K": [0.015, 0.15, 1.5, 14]}, "fermi_level_below_the_valence_band_top_eV": {"300 K": [-0.14, -0.08, -0.02, 0.07], "600 K": [-0.35, -0.23, -0.11, 0.03], "900 K": [-0.57, -0.4, -0.22, -0.02]}, "conductivity_mass_in_electron_masses": {"300 K": [1.2, 1.2, 1.2, 1.3], "600 K": [1.5, 1.5, 1.5, 1.6], "900 K": [1.9, 1.9, 1.9, 2.0]}, "seebeck_mass_in_electron_masses": {"300 K": [4.6, 4.6, 4.7, 4.9], "600 K": [4.4, 4.4, 4.4, 4.3], "900 K": [3.8, 3.8, 3.8, 3.6]}, "highest_power_factor_over_relaxation_time_1e10_W_per_m_K2_s": {"300 K": 34, "600 K": 61, "900 K": 64}, "doping_at_that_power_factor_per_cm3": {"300 K": 8e+20, "600 K": 1e+21, "900 K": 1e+21}, "seebeck_coefficient_at_that_power_factor_microvolt_per_K": {"300 K": 139, "600 K": 187, "900 K": 214}, "gap_of_these_bands_eV": 4.32}, "structure": {"origin_choice": 2, "cell": {"a": 9.999}, "sites": [["Lu", "16c", 0, 0, 0], ["Ti", "16d", 0.5, 0.5, 0.5], ["O", "8a", 0.125, 0.125, 0.125], ["O", "48f", 0.4179, 0.125, 0.125]], "relaxed_in": "r²SCAN", "starting_structure": "a calculated one from the Materials Project"}, "ground_state": {"method": "r²SCAN", "program": "dft", "energy_above_hull_meV_per_atom": 19, "magnetic_order": "none"}, "notes_on_the_results": {"notes": ["The bands are r²SCAN's, corrected by a fit to HSE06's own levels at 33 k-points. Near the edges the fit misses a point that is left out of it by about 5 meV, on average.", "The bands have a gap of 4.32 eV, against a gap of 3.06 eV in r²SCAN with spin–orbit coupling.", "Within 0.3 eV of their top, the valence bands have maxima at X (3 valleys, shared by 2 bands), at Γ (one valley, shared by 2 bands, 0.02 eV lower) and at Γ (one valley, 0.08 eV lower). Valleys with a barrier of under 15 meV between them count as one.", "The highest power factor is sought among the dopings of 10¹⁷ to 10²¹ per cm³ that give the coefficient the carriers' own sign, and leave the Fermi level within 0.5 eV of the gap. At 600 and 900 K it is still rising at one of those limits.", "The remaining notes are on the crystal's structure and ground state.", "The crystal lies 19 meV per atom above another structure of this formula, one built by analogy with a form of Tb₂Ti₂O₇, in space group P2_1."], "on_the_method": {"known_error": "In our only tests with gaps over 1 eV in r²SCAN, on three oxides and TiCoSb, whose gaps reach 2.2 eV, it fell short of all 14 measured coefficients, typically by a third."}}, "run_times": {"this_property": ["r²SCAN+SOC single point with band energies, 7 runs (22 atoms, 4×4×4 k-mesh): from 12 s (bands at 3 k-points) to 31 s (bands at 34 k-points) on 16 vCPUs (AMD EPYC), summing to 2.3 min.", "Gaussian-process model of a hybrid's correction to the bands, 3 runs: 1 to 2 s each on 4 vCPUs (AMD EPYC), summing to 5 s.", "HSE06+SOC single point with band energies, 5 runs (22 atoms, 16 k-points, bands at 6 k-points, light settings): 79 to 88 s each on 32 vCPUs (AMD EPYC), summing to 7.0 min.", "BoltzTraP2, band interpolation and Boltzmann transport (22 atoms, 20 bands, 72 irreducible k-points): 7 s on 4 vCPUs (AMD EPYC).", "BoltzTraP2, band interpolation and search for valleys (22 atoms, 20 bands, 72 irreducible k-points): 2 s on 4 vCPUs (AMD EPYC).", "Together these used 4.4 vCPU-hours."]}}